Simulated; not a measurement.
{"material": "amorphous Ge₀.₉Ca₀.₁O₁.₉ on Si₃Ge", "family": "amorphous insulators on silicon, germanium and other cubic channels", "design": {"channel": "Si3Ge", "host": "Ge", "guest": "Ca", "share": 0.1, "nitrogen": 0}, "what": "one cell of amorphous Ge₀.₉Ca₀.₁O₁.₉", "formula": "Ca4Ge36O76", "method": "Quenched from the melt with the learned potential PET-MAD, which also gave the vibrations, and relaxed with its cell in r²SCAN (our DFT code). The gap with vibrations is from one snapshot, so its difference from the gap at rest is noisy. A gap is at Γ. It passes over one filled level for every 20 anions, and up to as many empty ones that are spread over fewer than ten atoms. The optical permittivity is from r²SCAN in VASP.", "check_against_measurements": {"summary": "This method failed its check, against internal photoemission from one group on 12 channels and photoemission from seven groups on silicon. Between channels, a change in the insulator's conduction edge over the channel's valence edge was 0.68 eV off (root mean square), where 0.5 was allowed and predicting no change gives 0.70. A change of insulator was 0.69 eV off for electrons, against 0.64, and 0.87 for holes, against 0.92. Without silica, both were about twice as far off as predicting no change. Against internal photoemission, the conduction edges of insulators other than silica lay 0.5 eV too low on silicon, on average, and 0.5 eV too high on germanium. Barriers for holes were 0.7 eV too high on average, and Al₂O₃'s and HfO₂'s on silicon 0.9 to 2.3 eV too high. Nine of the alloy channels weren't compared, SiGe among them. The channel's gap, which the barrier for electrons subtracts, is unchecked, as are the density, the permittivity and the bonds.", "properties": {}}, "caveats": ["By our own rule, a cell is partly crystallised if its cations' strongest Bragg peak is over half a perfect crystal's. Glassy ones have 0.15 to 0.4 of it, and some lie between.", "The hybrid's gaps of these glasses can miss those of real films by about 2 eV either way. Silica's is 9.9 eV against a measured 8.9 (Afanas'ev and Stesmans, 2000)."], "quench_ps": 14.1, "partly_crystallised": false, "density_g_cm3": 3.682, "optical_permittivity_zz": 2.69, "gap_ev": {"r2scan": 2.891, "hse06": 4.039, "dielectric_dependent_pbe0": 6.044, "dielectric_dependent_pbe0_with_vibrations": 5.699}, "cations": {"Ca": {"anions_around": 6.0, "median_bond_angstrom": 2.468}, "Ge": {"anions_around": 4.083, "median_bond_angstrom": 1.757}}, "largest_force_left_ev_angstrom": 0.033, "structure_from_learned_potential": {"lattice_angstrom": [[12.229, 0.0, 0.0], [0.0, 12.229, 0.0], [0.0, 0.0, 12.229]], "sites_fractional": [["O", 0.6641, 0.3574, 0.8436], ["O", 0.1296, 0.1516, 0.4238], ["O", 0.4809, 0.9516, 0.3918], ["O", 0.724, 0.8127, 0.0297], ["O", 0.3593, 0.0051, 0.5881], ["O", 0.8689, 0.0199, 0.1424], ["O", 0.9315, 0.5915, 0.029], ["Ge", 0.0167, 0.4459, 0.8269], ["O", 0.6812, 0.9586, 0.6734], ["O", 0.4121, 0.0959, 0.0632], ["O", 0.3679, 0.589, 0.8716], ["O", 0.0747, 0.5261, 0.4608], ["O", 0.6832, 0.6015, 0.4033], ["O", 0.5125, 0.7446, 0.0025], ["Ge", 0.5267, 0.1658, 0.1215], ["O", 0.2205, 0.3629, 0.4561], ["Ge", 0.6209, 0.8048, 0.9309], ["Ge", 0.4706, 0.2227, 0.816], ["O", 0.9674, 0.4623, 0.695], ["O", 0.2906, 0.7703, 0.9932], ["O", 0.5622, 0.3068, 0.1237], ["Ge", 0.1483, 0.2572, 0.52], ["Ge", 0.793, 0.13, 0.3741], ["Ge", 0.6016, 0.3522, 0.9828], ["Ge", 0.1581, 0.3055, 0.1612], ["O", 0.7937, 0.2102, 0.2541], ["Ge", 0.6683, 0.0229, 0.7951], ["O", 0.4866, 0.1433, 0.2587], ["O", 0.3802, 0.599, 0.1154], ["Ge", 0.99, 0.8253, 0.8457], ["Ge", 0.0603, 0.6292, 0.9847], ["Ge", 0.1544, 0.832, 0.3296], ["O", 0.1265, 0.3531, 0.8384], ["O", 0.6033, 0.1597, 0.7562], ["O", 0.7434, 0.6049, 0.171], ["O", 0.656, 0.7134, 0.829], ["Ca", 0.5191, 0.913, 0.5829], ["O", 0.0856, 0.9574, 0.3073], ["O", 0.6611, 0.7999, 0.2582], ["O", 0.7167, 0.4162, 0.0406], ["Ge", 0.9227, 0.0599, 0.8367], ["O", 0.2406, 0.2224, 0.6212], ["Ge", 0.6267, 0.2736, 0.484], ["O", 0.223, 0.1698, 0.9489], ["O", 0.9725, 0.5778, 0.2815], ["Ca", 0.8034, 0.8261, 0.6246], ["O", 0.0096, 0.288, 0.5496], ["O", 0.1741, 0.0477, 0.7329], ["O", 0.5259, 0.2272, 0.9471], ["Ge", 0.7688, 0.5773, 0.5174], ["Ge", 0.1541, 0.4518, 0.3672], ["Ge", 0.2622, 0.5297, 0.1525], ["Ca", 0.6794, 0.4214, 0.2336], ["O", 0.2818, 0.8369, 0.3906], ["O", 0.062, 0.295, 0.0547], ["O", 0.213, 0.9747, 0.0724], ["O", 0.7189, 0.637, 0.6366], ["Ge", 0.4608, 0.4825, 0.8336], ["O", 0.6868, 0.0363, 0.3488], ["O", 0.9766, 0.9546, 0.9186], ["Ge", 0.0464, 0.0371, 0.4216], ["Ge", 0.2719, 0.1067, 0.0684], ["O", 0.8715, 0.7856, 0.7897], ["O", 0.2388, 0.5429, 0.294], ["O", 0.8896, 0.7522, 0.1763], ["O", 0.9101, 0.4008, 0.9098], ["Ge", 0.6305, 0.7399, 0.3868], ["Ge", 0.0797, 0.9623, 0.6731], ["O", 0.5939, 0.9412, 0.8875], ["O", 0.4191, 0.3525, 0.7827], ["O", 0.5427, 0.531, 0.7293], ["O", 0.8196, 0.4426, 0.5223], ["O", 0.0782, 0.9496, 0.5311], ["Ge", 0.8534, 0.369, 0.0366], ["O", 0.2155, 0.176, 0.1813], ["Ge", 0.3937, 0.6685, 0.9885], ["O", 0.5013, 0.7529, 0.6578], ["Ge", 0.2946, 0.0954, 0.6675], ["O", 0.0747, 0.5733, 0.8552], ["O", 0.0897, 0.8369, 0.7403], ["Ge", 0.8888, 0.5836, 0.1655], ["O", 0.6055, 0.3593, 0.3794], ["O", 0.0676, 0.7547, 0.408], ["O", 0.9063, 0.0537, 0.4147], ["O", 0.6499, 0.0957, 0.097], ["O", 0.5122, 0.4633, 0.965], ["Ge", 0.592, 0.664, 0.7088], ["O", 0.2689, 0.3898, 0.1227], ["O", 0.0908, 0.3632, 0.2721], ["Ge", 0.1029, 0.2424, 0.9253], ["O", 0.6146, 0.3302, 0.6161], ["Ge", 0.9952, 0.6336, 0.4093], ["O", 0.8847, 0.6647, 0.4952], ["O", 0.7836, 0.0821, 0.8565], ["O", 0.9456, 0.0138, 0.7013], ["O", 0.151, 0.5824, 0.0816], ["O", 0.3796, 0.1234, 0.7832], ["Ge", 0.7875, 0.1304, 0.1296], ["Ge", 0.7472, 0.7523, 0.1567], ["Ge", 0.5491, 0.0751, 0.3642], ["Ge", 0.2733, 0.8498, 0.1089], ["O", 0.4854, 0.7293, 0.3703], ["Ca", 0.9933, 0.9022, 0.1122], ["O", 0.0547, 0.7709, 0.9656], ["O", 0.5424, 0.153, 0.4843], ["O", 0.3914, 0.8653, 0.1884], ["O", 0.8371, 0.2269, 0.0343], ["O", 0.8291, 0.2749, 0.6947], ["O", 0.7624, 0.2163, 0.483], ["Ge", 0.6907, 0.2847, 0.7272], ["Ge", 0.4112, 0.8433, 0.3289], ["O", 0.1658, 0.7932, 0.1902], ["O", 0.9952, 0.1777, 0.861], ["Ge", 0.9058, 0.3649, 0.6107], ["O", 0.6712, 0.8198, 0.4925], ["O", 0.8822, 0.4318, 0.1634]]}, "structure_after_r2scan": {"lattice_angstrom": [[12.007, 0.122, -0.095], [0.122, 12.122, 0.185], [-0.095, 0.185, 12.372]], "sites_fractional": [["O", 0.663, 0.3564, 0.8377], ["O", 0.133, 0.1443, 0.4257], ["O", 0.4763, 0.9605, 0.3839], ["O", 0.7211, 0.8105, 0.0328], ["O", 0.3739, 0.0189, 0.588], ["O", 0.8825, 0.0322, 0.1404], ["O", 0.9222, 0.5905, 0.0323], ["Ge", 0.0189, 0.4528, 0.8272], ["O", 0.694, 0.9727, 0.6625], ["O", 0.4162, 0.0874, 0.0606], ["O", 0.3592, 0.5923, 0.862], ["O", 0.0924, 0.5201, 0.4615], ["O", 0.6926, 0.6074, 0.4118], ["O", 0.5052, 0.7489, 0.9925], ["Ge", 0.5301, 0.1669, 0.1092], ["O", 0.2305, 0.3466, 0.4642], ["Ge", 0.6262, 0.7946, 0.9261], ["Ge", 0.4664, 0.2179, 0.8184], ["O", 0.9766, 0.4528, 0.693], ["O", 0.2817, 0.7648, 0.993], ["O", 0.5766, 0.3066, 0.1144], ["Ge", 0.1459, 0.2458, 0.5236], ["Ge", 0.791, 0.1343, 0.3713], ["Ge", 0.6064, 0.3575, 0.9758], ["Ge", 0.1576, 0.2975, 0.1675], ["O", 0.7906, 0.2155, 0.25], ["Ge", 0.6789, 0.0162, 0.79], ["O", 0.4855, 0.157, 0.2465], ["O", 0.3795, 0.5904, 0.1059], ["Ge", 0.959, 0.8407, 0.8548], ["Ge", 0.0494, 0.6327, 0.9844], ["Ge", 0.1573, 0.8266, 0.3279], ["O", 0.1378, 0.3707, 0.86], ["O", 0.5979, 0.1571, 0.7572], ["O", 0.7409, 0.6053, 0.1794], ["O", 0.6548, 0.6824, 0.8458], ["Ca", 0.5324, 0.9242, 0.5744], ["O", 0.0883, 0.9555, 0.3086], ["O", 0.6696, 0.8085, 0.2622], ["O", 0.7155, 0.4381, 0.0273], ["Ge", 0.928, 0.0811, 0.8298], ["O", 0.2086, 0.1978, 0.6428], ["Ge", 0.6235, 0.2801, 0.48], ["O", 0.223, 0.1702, 0.9542], ["O", 0.9622, 0.5649, 0.2947], ["Ca", 0.812, 0.8277, 0.6278], ["O", 0.005, 0.2847, 0.541], ["O", 0.1941, 0.9922, 0.7391], ["O", 0.5248, 0.2288, 0.9479], ["Ge", 0.7764, 0.5781, 0.5265], ["Ge", 0.1674, 0.4405, 0.3706], ["Ge", 0.2608, 0.5231, 0.1477], ["Ca", 0.6844, 0.4156, 0.2298], ["O", 0.2863, 0.8315, 0.3901], ["O", 0.0555, 0.2879, 0.0641], ["O", 0.2121, 0.9704, 0.0741], ["O", 0.7299, 0.6354, 0.6461], ["Ge", 0.4524, 0.4824, 0.8232], ["O", 0.6838, 0.0417, 0.3469], ["O", 0.9835, 0.9721, 0.9134], ["Ge", 0.0475, 0.0317, 0.4214], ["Ge", 0.2742, 0.1012, 0.0715], ["O", 0.8232, 0.8335, 0.8159], ["O", 0.2473, 0.5306, 0.2895], ["O", 0.8938, 0.7484, 0.1778], ["O", 0.9119, 0.4057, 0.9078], ["Ge", 0.6423, 0.7467, 0.3903], ["Ge", 0.0737, 0.9552, 0.6736], ["O", 0.5997, 0.9315, 0.8745], ["O", 0.4136, 0.3497, 0.7776], ["O", 0.5315, 0.5337, 0.7177], ["O", 0.8181, 0.4393, 0.5286], ["O", 0.0737, 0.9419, 0.5336], ["Ge", 0.8514, 0.3807, 0.0328], ["O", 0.2206, 0.1668, 0.1853], ["Ge", 0.3913, 0.6644, 0.9798], ["O", 0.5241, 0.7703, 0.6677], ["Ge", 0.2949, 0.0799, 0.6791], ["O", 0.0597, 0.5874, 0.8527], ["O", 0.0304, 0.828, 0.7295], ["Ge", 0.8893, 0.5816, 0.1712], ["O", 0.6029, 0.3728, 0.3779], ["O", 0.0677, 0.7498, 0.4036], ["O", 0.9054, 0.0519, 0.4101], ["O", 0.6538, 0.0891, 0.0971], ["O", 0.5056, 0.4631, 0.9539], ["Ge", 0.5991, 0.6611, 0.7151], ["O", 0.264, 0.383, 0.1178], ["O", 0.0972, 0.3536, 0.2804], ["Ge", 0.1044, 0.2521, 0.9348], ["O", 0.6122, 0.329, 0.6123], ["Ge", 0.0014, 0.6253, 0.4138], ["O", 0.8984, 0.6578, 0.5075], ["O", 0.785, 0.092, 0.8509], ["O", 0.957, 0.0436, 0.6963], ["O", 0.1425, 0.5831, 0.0832], ["O", 0.3723, 0.1177, 0.7959], ["Ge", 0.7889, 0.1371, 0.127], ["Ge", 0.7474, 0.7525, 0.1605], ["Ge", 0.544, 0.0858, 0.3553], ["Ge", 0.2751, 0.8418, 0.1081], ["O", 0.4955, 0.7336, 0.3774], ["Ca", 0.9988, 0.9051, 0.1135], ["O", 0.0341, 0.7764, 0.9664], ["O", 0.5369, 0.1611, 0.4739], ["O", 0.3956, 0.856, 0.187], ["O", 0.8213, 0.2393, 0.0288], ["O", 0.8285, 0.2672, 0.6971], ["O", 0.7621, 0.2197, 0.4781], ["Ge", 0.6862, 0.2795, 0.726], ["Ge", 0.4155, 0.845, 0.3278], ["O", 0.1666, 0.7881, 0.1912], ["O", 0.0002, 0.1981, 0.8558], ["Ge", 0.9071, 0.3569, 0.6142], ["O", 0.6853, 0.8263, 0.4926], ["O", 0.8828, 0.429, 0.1628]]}, "run_times": ["r²SCAN and HSE06 on the channel's crystal in our DFT code (8 atoms): 120 s on 16 vCPUs (Intel Xeon).", "melt, quench and vibrations of the glass with PET-MAD, 6 runs (116 atoms): 1,270 to 2,792 s each on 4 vCPUs (AMD EPYC, Intel Xeon).", "r²SCAN relaxation of the glass in our DFT code, 6 runs (116 atoms): 188 to 1,297 s each on 16 vCPUs (AMD EPYC, Intel Xeon).", "levels of the glass in our DFT code, once with HSE06 and twice with dielectric-dependent PBE0, 6 runs (116 atoms): 676 to 1,976 s each on 16 vCPUs (AMD EPYC, Intel Xeon).", "melt and quench of the insulator on the channel with PET-MAD, 10 runs (232 atoms): 1,147 to 1,964 s each on 16 vCPUs (AMD EPYC).", "r²SCAN relaxation of the stack in our DFT code, 10 runs (232 atoms): 251 to 409 s each on 16 vCPUs (AMD EPYC, Intel Xeon)."]}